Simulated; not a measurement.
{"formula": "Rh7Ir2", "space_group": "P-31m", "property": "relaxed structure and formation energy", "method": {"name": "r²SCAN", "program": "dft", "known_error": "On alloys and other crystals with few anions or none in our tests, it missed measured formation enthalpies by 0.05 eV per atom and volumes by 1.5% on average. Its competing phases and elements may have used any of our builds. Put on one zero, their energies agreed within 0.13 meV per atom in nine of ten, but about one magnetic run in fifty ended in another state."}, "notes": ["A learned potential took the relaxation's first steps, and DFT finished it. No distortion of lower symmetry was looked for, except any that an order of spins or orbitals brings, so the crystal may be unstable against one.", "The values with spin–orbit coupling rest on a further run, with no atom moved. All the others leave it out.", "The hull is built from a list of measured and predicted phases of these elements, in the same method. Most of those were relaxed by a learned potential and then loosely by DFT, which in a few left the potential's cell as it was.", "In our tests the cohesive energies of 22 transition metals missed by 0.4 eV per atom on average, and a compound carries its elements' errors in proportion.", "The states at the Fermi level are averaged over about 0.1 eV.", "A label such as Rh1 counts that element's sites, in the structure's order.", "The formation energy is relative to fcc Rh and fcc Ir.", "Our list of phases has no other structure of this formula, so none was compared."], "structure": {"cell": {"a": 4.665, "c": 6.6}, "sites": [["Rh", "1a", 0, 0, 0], ["Rh", "6k", 0.3353, 0, 0.3327], ["Ir", "2c", "1/3", "2/3", 0]], "relaxed_in": "r²SCAN", "before_relaxation": {"source": "a calculated one from the Alexandria database", "space_group": "P-31m", "cell": {"a": 4.709, "c": 6.671}, "sites": [["Rh", "1a", 0, 0, 0], ["Rh", "6k", 0.335, 0, 0.3323], ["Ir", "2c", "1/3", "2/3", 0]]}}, "values": {"formation_energy_eV_per_atom": -0.016, "energy_above_hull_meV_per_atom": 3, "cohesive_energy_eV_per_atom": 5.83, "band_gap_eV": 0.0, "states_at_fermi_level_per_eV_per_atom": 1.09, "unenhanced_sommerfeld_coefficient_mJ_per_K2_per_mol_of_atoms": 2.57, "density_g_per_cm3": 14.75, "volume_Å3_per_atom": 13.82, "magnetic_order": "none", "formation_energy_with_spin_orbit_eV_per_atom": -0.024, "band_gap_with_spin_orbit_eV": 0.0, "states_at_fermi_level_with_spin_orbit_per_eV_per_atom": 1.07, "dimensions_of_bonding": 3, "is_polar": false, "nearest_neighbours_Å": {"Rh–Ir": 2.69, "Rh–Rh": 2.69}, "neighbours": {"Rh1": "6 Ir at 2.69 Å and 6 Rh at 2.70 Å [cuboctahedron]", "Rh2": "10 Rh (5 at 2.69, 1 at 2.70 and 4 at 2.71 Å) and 2 Ir at 2.69 Å [cuboctahedron]", "Ir": "9 Rh at 2.69 Å and 3 Ir at 2.69 Å [cuboctahedron]"}, "lowest_mixture_of_other_formulas": [{"formula": "Rh4Ir", "space_group": "I4/m", "share_of_atoms": 0.833, "formation_energy_eV_per_atom": -0.018, "structure_is_from": "Alexandria"}, {"formula": "Rh2Ir", "space_group": "Immm", "share_of_atoms": 0.167, "formation_energy_eV_per_atom": -0.025, "structure_is_from": "Alexandria"}], "energy_above_that_mixture_meV_per_atom": 3}, "notes_on_the_results": {"notes": ["The relaxed crystal is itself among the listed phases, one from Alexandria.", "No lower state came from starting with parallel or opposed spins."]}, "run_times": {"relaxation_and_ground_state": ["The learned potential PET-MAD, first guess at the structure, which DFT may not use (9 atoms): 10 s on 4 vCPUs (AMD EPYC).", "r²SCAN single point, 14 runs: from 6 s (9 atoms, 294 k-points, light settings) to 51 s (18 atoms, 147 k-points, spin-polarised, light settings) on 4 vCPUs, summing to 4.0 min.", "r²SCAN single point, 3 runs (9 atoms, 294 k-points, spin-polarised, light settings): 7 to 26 s each on 16 vCPUs, summing to 57 s.", "r²SCAN relaxation (9 atoms, 384 k-points, 6 steps): 15 s on 4 vCPUs (AMD EPYC).", "r²SCAN relaxation (9 atoms, 648 k-points, 4 steps): 17 s on 16 vCPUs (Intel Xeon).", "r²SCAN single point with band energies (9 atoms, 384 k-points, bands at 185 k-points): 19 s on 4 vCPUs (AMD EPYC).", "r²SCAN single point with density of states (9 atoms, 245 k-points, 1,960-point k-mesh for the density of states): 14 s on 4 vCPUs (Intel Xeon 6975P-C).", "r²SCAN+SOC single point with density of states (9 atoms, 245 k-points, 1,960-point k-mesh for the density of states): 4 s on one H100 GPU.", "Together these used 39 vCPU-minutes and 4 s of an H100."]}}